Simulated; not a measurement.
{"formula": "CaAl4O7", "space_group": "C2/c", "property": "orbital make-up of the electronic states", "method": {"name": "r²SCAN, with Löwdin's projections of the states", "program": "our DFT code", "known_error": "In our tests on 61 crystals, our DFT code and VASP agreed within 0.05 eV on a centre and 1 point on a share nine times in ten, but another choice of orbitals often changes a share by 10 to 60% of itself, and typically moves a centre by 0.1 eV, or by 0.3 for an early metal's d and 0.7 for a metal's p."}, "notes": ["Our DFT code projects the states on free atoms' orbitals, made orthogonal by Löwdin's method, and our own script averages over energy, so counts and shares are approximate.", "A shell's centre is the mean energy of the middle 80% of its filled states, over all its element's atoms, and its marks are the means around their 10% and 90% points. Its count includes its share of the bonds, so a formally empty shell has one too.", "What a shell has below the lowest energy that is counted, as in the 2s bands of N, O and F, is left out, so its count can be short.", "Energies are from the valence-band top, and states are counted down to −12 eV. A shell may have gaps between its marks, so its centre is a mean and needn't be a level. Weight in a distant band can pull a mark far out, and the centre too.", "The shares of the highest filled and the lowest empty state are means over any states that are degenerate with them. Those within 0.3 eV can differ, since a flatter band nearby can outweigh that state.", "The empty d shell of Ca is projected on for the shares, and not for the counts.", "The d shell of Ca is wide enough to take in part of the neighbours' states, so its weight in the filled states can be too high.", "The remaining notes are on the crystal's structure and ground state.", "A crystal with this formula and space group has been made, but this one began from another, predicted structure, and needn't have the same arrangement of atoms.", "The gap in r²SCAN is typically 20 to 30% too narrow, by our tests."], "caution": "Some of these results are doubtful; see the notes after them.", "values": {"filled_shells": {"Al 3p": {"electrons_per_atom": 0.7, "centre_eV": -3.06, "lower_mark_eV": -4.8, "upper_mark_eV": -1.3}, "O 2p": {"electrons_per_atom": 5.2, "centre_eV": -2.04, "lower_mark_eV": -4.7, "upper_mark_eV": -0.4}}, "shares_within_0.3_eV_of_the_valence_band_top_percent": {"O 2p": 96, "Al 3p": 1, "Ca 3d": 1, "the rest": 2}, "shares_within_0.3_eV_of_the_conduction_band_bottom_percent": {"Al 3p": 9, "O 2p": 3, "Ca 3d": 1, "the rest": 87}, "shares_of_the_highest_filled_state_percent": {"O 2p": 97, "Al 3p": 1, "the rest": 2}, "shares_of_the_lowest_empty_state_percent": {"Al 3p": 6, "Ca 3d": 1, "O 2p": 1, "the rest": 92}}, "structure": {"cell": {"a": 12.647, "b": 9.104, "c": 5.207, "beta": 98.29}, "sites": [["Ca", "4e", 0, 0.1456, 0.25], ["Al", "8f", 0.1099, 0.4414, 0.5077], ["Al", "8f", 0.1704, 0.0938, 0.7213], ["O", "4e", 0, 0.4954, 0.25], ["O", "8f", 0.1147, 0.041, -0.0057], ["O", "8f", 0.1167, 0.2557, 0.5839], ["O", "8f", 0.1908, 0.4416, 0.2343]], "relaxed_in": "r²SCAN", "starting_structure": "a calculated one from the Open Quantum Materials Database"}, "ground_state": {"method": "r²SCAN", "program": "our DFT code", "energy_above_hull_meV_per_atom": 52, "magnetic_order": "none"}, "notes_on_the_results": {"notes": ["The rest of the states lies in shells that aren't named, such as most elements' outer s, or in no orbital, as between the atoms. At the conduction-band bottom it is so large that the named shells are a poor description. Most metals' empty p shells aren't projected on, so their neighbours' counts and shares take in part of that weight.", "The remaining notes are on the crystal's structure and ground state.", "Another structure of this formula, a measured one (COD 3500014) in space group C2/c too but with its atoms arranged differently, lies 49 meV per atom below the crystal."]}, "run_times": {"this_property": ["Our DFT code, r²SCAN single point with density of states, 2 runs (24 atoms, 80 k-points, 704-point k-mesh for the density of states): 29 to 31 s each on 16 vCPUs (AMD EPYC).", "Of these, the runs added for the analysis of the shells (methods run: r²SCAN) used 8.3 vCPU-minutes.", "Of these, the runs added for the analysis of the band edges (methods run: r²SCAN) used 7.7 vCPU-minutes.", "A calculation may also rest on runs that weren't added for it."]}}